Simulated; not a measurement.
{"formula": "BaAg2SeS", "space_group": "I4cm", "property": "refractive index and optical absorption", "method": {"name": "r²SCAN+rVV10 by independent particles, moved to HSE06's gap, without excitons, local fields, phonons or spin–orbit coupling", "program": "dft", "known_error": "In our tests on 54 crystals with direct gaps over 1.2 eV, it missed the refractive index measured below the gap by 3% on average, while Abbe numbers were about a quarter too high, and absorption near the edge was often only half the measured."}, "notes": ["The onsets share the error of HSE06's gap. In our tests on 80 compounds of Cu or Ag, HSE06 missed the measured gap by 0.35 eV on average, and was usually too narrow.", "The remaining notes are on the crystal's structure and ground state.", "r²SCAN+rVV10 puts Cu's and Ag's filled d levels too high, so such a compound's gap is typically 0.6 to 1.1 eV too narrow, and can close."], "structure": {"cell": {"a": 6.479, "c": 12.807}, "sites": [["Ag", "8c", 0.1612, 0.6612, 0], ["Ba", "4a", 0, 0, 0.2119], ["Se", "4b", 0.5, 0, 0.1787], ["S", "4a", 0, 0, 0.449]], "relaxed_in": "r²SCAN+rVV10", "starting_structure": "a calculated one from the Alexandria database"}, "values": {"refractive_index_at_long_wavelengths": 2.48, "electronic_permittivity": 6.17, "refractive_index_at_589_nm": 2.74, "refractive_index_at_589_nm_by_polarisation": {"across c": 2.78, "along c": 2.65}, "birefringence_at_long_wavelengths": 0.102, "birefringence_at_589_nm": 0.134, "abbe_number": null, "onset_of_direct_absorption_at_1_per_μm_eV": 1.77, "onset_above_band_gap_eV": 0.08, "onset_of_direct_absorption_at_10_per_μm_eV": 3.04, "direct_absorption_at_589_nm_per_μm": 4.7, "efficiency_of_an_ideal_solar_cell_0.5_μm_thick_by_direct_absorption_percent": 26.2}, "ground_state": {"method": "r²SCAN+rVV10", "program": "dft", "energy_above_hull_meV_per_atom": 79, "magnetic_order": "none"}, "notes_on_the_results": {"notes": ["Every transition is moved up by 0.66 eV, which makes the least direct gap 1.72 eV, as in HSE06. The band gap in HSE06 is 1.69 eV, and without phonons nothing is absorbed between the two.", "The transition across r²SCAN+rVV10's least direct gap, at Γ, is weak: its Kane energy 2|p|²/m is 0.70 eV, as a mean over polarisations (0.00 across c and 2.1 along c). The first transition at that point whose mean Kane energy is 1 eV or more lies 0.03 eV higher.", "The polarisations' onsets lie close together: their spread, from where one reaches 1 per μm to where all do, is 0.01 eV.", "Up to 9 eV, the mean ε₂, smoothed by 0.1 eV, has a peak of 7.2 at 4.8 eV.", "Light of 589 nm lies above the direct gap, so the index there is the real part of a complex one, which we haven't tested and which can change fast with the wavelength. The mean index doesn't rise from 656 nm to 486, where it is 2.77 and 2.74, so it has no Abbe number.", "Sunlight (AM1.5G) offers 22.8 mA/cm² above the band gap of 1.69 eV, of which a film 500 nm thick on a mirror, with no reflection at its front, absorbs 20.5. With only the radiative loss of a perfect absorber with that gap, a film's efficiency would be 26.2%."]}, "run_times": {"this_property": ["HSE06 single point with band energies (10 atoms, 75 k-points, bands at 4 k-points): 69 s on 16 vCPUs (AMD EPYC).", "r²SCAN+rVV10 single point with independent-particle optics, 2 runs (10 atoms, 75 k-points): 41 s (1 k-point for the optics, 26 empty bands) and 3.3 min (59 empty bands, k·p interpolation between the k-points) on 4 vCPUs (AMD EPYC).", "Together these used 34 vCPU-minutes."]}}